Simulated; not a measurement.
{"molecule": "ZrHCl2", "what": "How dichlorohydridozirconium ionises, takes up an electron and breaks into ions, in the gas", "formula": "HCl2Zr", "about": "Each species is calculated as one molecule in vacuum, in its lowest form found. Molecules are chosen to fill series, and some have never been made.", "series": ["The ions of MHCl2, in the gas", "The ions of ZrCl2X, in the gas", "The ions of ZrHₙCl2, in the gas", "The ions of ZrH₃₋ₙClₙ, in the gas", "The ions of ZrHClₙ, in the gas", "Ions by the loss of H from MHCl2, in the gas", "Ions by the loss of X from ZrCl2X, in the gas", "Ions by the loss of H from ZrH₃₋ₙClₙ, in the gas", "Ions by the loss of H from ZrHClₙ, in the gas", "Ions by the loss of Cl from MHCl2, in the gas", "Ions by the loss of Cl from ZrCl2X, in the gas", "Ions by the loss of Cl from ZrHₙCl2, in the gas", "Ions by the loss of Cl from ZrH₃₋ₙClₙ, in the gas", "Ions by the loss of Cl from ZrHClₙ, in the gas"], "method": {"program": "PySCF 2.15.1, with density fitting. Our own code converges most of its orbitals, by direct minimisation, moves the atoms, and does some of its sums in a faster order.", "structures": "Relaxed in ωB97X-D3(BJ) and def2-TZVP (def2-SVP on C and H past 12 atoms), with core potentials beyond Kr, and with diffuse s and p functions for an anion. Differences of its forces gave the harmonic vibrations. Hirshfeld's charges and spins rest on spherical, spin-restricted Hartree–Fock atoms in their ground configurations, with fractional fillings.", "search": "A neutral's shapes, conformers and spins were searched with the learned potential OrbMol-v2, and then with DFT. Each ion was relaxed in its likely spins, first in def2-SVP, from the neutral's structure, from forms that the potential proposed and, with up to 8 atoms, from stretched and bent ones. It's the lowest form that any start reached, even if its bonds changed. Other isomers weren't searched for, and may lie lower.", "energies": "Differences of single points on those structures, with all electrons and scalar relativity (X2C), in x2c-TZVPPall with diffuse s, p and d functions (on H, x2c-TZVPall with a diffuse s). Each electronic state is the lowest found in ωB97X-D3(BJ), and the other methods start from it. Open shells are unrestricted, and so is a singlet where that was found to lower it. The main method is ωB97M-V, whose VV10 term is added after convergence, and B2GP-PLYP is a double hybrid. Each species has the spin that is lowest in ωB97M-V, unless all three other functionals put another lower. PBE0, and r²SCAN more so, tend to spread a hole or an extra electron too widely, which makes such ions too stable. An anion counts only if it holds its electron, in ωB97M-V and at its own structure, since the energy of one that doesn't depends on the basis.", "CCSD(T)": "On BHandHLYP's determinant of the same state, in x2c-QZVPPall with diffuse s to f functions (on H, x2c-TZVPPall with diffuse s and p). The empty orbitals are cut to the natural ones with fillings over about 10⁻⁴, and MP2 adds the rest. The valence is correlated, with the outer core of groups 1 to 12 and the filled d shell of groups 13 and 14. It isn't extrapolated to a complete basis.", "shared_terms": "Every method's value includes the same spin–orbit shift, from two-component X2C with Boettger's screening, in a split-valence basis, with 30% exact and 70% non-collinear Slater exchange, whose spin part is scaled where a transition metal's spin would otherwise change. In tests that scaling itself lowered a state by up to 0.14 eV (2% of an ionisation energy), and which states had it isn't recorded. The shift can also miss much of a degenerate level's lowering, which matters most in small radicals of heavy metals. Adiabatic values and thresholds are for 0 K, with the same unscaled zero-point energies. Vertical ones have none. An affinity is positive where the anion lies below the neutral.", "neutrals_whose_search_was_refined_in_PBE0-D3(BJ)_in_dft": ["ZrHCl2", "ZrCl2"]}, "checks_against_measurements": ["On 24 measured vertical ionisation energies of transition metals' compounds (d⁰ and d¹⁰ halides and oxides, metallocenes and two carbonyls), ωB97M-V is off by a mean of 0.22 eV (2.3%), which passes the limit of 5% that was set beforehand, as do its trends. It had no case like this one, so this counts as unchecked.", "On 23 measured adiabatic ionisation energies of transition metals' compounds (small oxides, carbonyls, Cp compounds and three monofluorides), ωB97M-V is off by a mean of 0.22 eV (2.9%), which passes the limit of 5% that was set beforehand, as do its trends. It had no case like this one, so this counts as unchecked.", "On 36 measured adiabatic electron affinities of transition metals' compounds (mostly oxides and carbonyls, with only two halides), ωB97M-V is off by a mean of 0.20 eV (9.8%), which passes the limit of 12% that was set beforehand, as do its trends. It had no case like this one, so this counts as unchecked.", "On 14 measured vertical detachment energies (two thirds of them of metal halides' closed-shell anions), ωB97M-V is off by a mean of 0.13 eV (2.7%), but that is too few to judge. It gave no value for 1 more. Its mean signed error is -2.0%, and its largest is 0.22 eV. Its differences between related molecules are 17% off, and 5 of the 5 that are clearly not zero have the right sign. The other methods' mean errors are PBE0-D3(BJ) 11.1% on 14, r²SCAN-D4 15.0% on 14, B2GP-PLYP-D3(BJ) 5.4% on 14, CCSD(T) 1.2% on 14.", "On 16 measured thresholds of dissociative ionisation (of halomethanes, three hydrides and three carbonyls), ωB97M-V is off by a mean of 0.25 eV (2.1%), which passes the limit of 3% that was set beforehand, as do its trends. It had no case like this one, so this counts as unchecked.", "Vertical affinities and the other thresholds have no check of their own."], "check_of_the_search": "120 of these molecules, of up to 25 atoms, were drawn at random and calculated again from other starts, with twice the search. Of 63 main-group ones, 59 kept their ionisation energies and adiabatic affinity within 0.05 eV (about 0.5% of an ionisation energy), and in 1 a value changed by over 0.2 eV or only one search found the ion. Of 57 with a transition metal, 54 kept their ionisation energies and adiabatic affinity within 0.05 eV (about 0.5% of an ionisation energy), and in none a value changed by over 0.2 eV or only one search found the ion.", "check_in_a_second_code": "Psi4 1.11 repeated ωB97M-V's single points for 56 small molecules drawn at random, from its own first guess and with no search for the electronic state. Of 99 adiabatic ionisation energies and affinities, 88 agree within 0.02 eV (about 0.2% of an ionisation energy, or 1% of an affinity), and 9 differ by over 0.1 eV. In 8 of those Psi4's total energies are the higher, as they would be if it stopped in a higher state. The median difference is 0.3 meV. ", "doubts": ["Some of these results are doubtful; see the notes after them."], "ionisation": {"vertical_ionisation_energy": {"eV": {"ωB97M-V": 8.01, "PBE0-D3(BJ)": 8.0, "r²SCAN-D4": 7.97, "B2GP-PLYP-D3(BJ)": 8.0, "CCSD(T)": 8.02}, "agreement": "They agree on its sign, and span 0.05 eV (1% of ωB97M-V's).", "of_which_eV": {"spin–orbit": 0.0}}, "adiabatic_ionisation_energy": {"eV": {"ωB97M-V": 7.66, "PBE0-D3(BJ)": 7.61, "r²SCAN-D4": 7.58, "B2GP-PLYP-D3(BJ)": 7.63, "CCSD(T)": 7.65}, "agreement": "They agree on its sign, and span 0.08 eV (1% of ωB97M-V's).", "of_which_eV": {"zero-point": 0.04, "spin–orbit": 0.0}}, "the_ion's_relaxation_from_the_neutral's_structure_in_ωB97M-V_eV": -0.39, "the_orbital_that_is_emptied_in_ωB97M-V": {"percent_on": {"Zr 4d": 70, "Zr 5s": 24, "beyond the free atoms' filled and partly filled shells": 5}, "rms_radius_Å": 1.5, "without_that_electron_it_is_a": "singlet"}}, "attachment": {"vertical_electron_affinity": {"eV": {"ωB97M-V": 1.08, "PBE0-D3(BJ)": 1.08, "r²SCAN-D4": 1.13, "B2GP-PLYP-D3(BJ)": 1.04, "CCSD(T)": 1.12}, "agreement": "They agree on its sign, and span 0.09 eV (8% of ωB97M-V's).", "of_which_eV": {"spin–orbit": 0.0}}, "adiabatic_electron_affinity": {"eV": {"ωB97M-V": 1.3, "PBE0-D3(BJ)": 1.33, "r²SCAN-D4": 1.33, "B2GP-PLYP-D3(BJ)": 1.22, "CCSD(T)": 1.28}, "agreement": "They agree on its sign, and span 0.11 eV (8% of ωB97M-V's).", "of_which_eV": {"zero-point": 0.04, "spin–orbit": 0.0}}, "anion's_vertical_detachment_energy": {"eV": {"ωB97M-V": 1.46, "PBE0-D3(BJ)": 1.52, "r²SCAN-D4": 1.51, "B2GP-PLYP-D3(BJ)": 1.39, "CCSD(T)": 1.45}, "agreement": "They agree on its sign, and span 0.13 eV (9% of ωB97M-V's).", "of_which_eV": {"spin–orbit": 0.0}}, "the_ion's_relaxation_from_the_neutral's_structure_in_ωB97M-V_eV": -0.18, "the_extra_electron's_orbital_in_the_relaxed_anion_in_ωB97M-V": {"percent_on": {"Zr 4d": 95}, "rms_radius_Å": 1.5, "without_that_electron_it_is_a": "doublet"}}, "breaking": {"a_threshold_is": "The least energy that an electron has to bring, for two parts at rest in their lowest forms. An ion can appear later than that, since no barrier or rate of breaking is calculated, and attachment happens only at the molecule's resonances, which aren't calculated either. A negative threshold means that the step gives out energy. To break a bond into neutrals or an ion pair, an electron usually has to excite the molecule first, which can take several eV more than the energy given. Only the breaks that are listed were calculated, and another, such as one within a ligand or the loss of H2 or HX, may need less.", "breaks": [{"parts": [{"species": "ZrCl2", "name": "zirconium dichloride", "spins": {"ZrCl2": "triplet", "ZrCl2⁺": "doublet", "ZrCl2⁻": "doublet"}, "in_ωB97M-V_eV": {"adiabatic ionisation energy": 7.2, "adiabatic electron affinity": 1.56}}, {"species": "H", "name": "hydrogen atom", "spins": {"H": "doublet", "H⁺": "singlet", "H⁻": "singlet"}, "in_ωB97M-V_eV": {"adiabatic ionisation energy": 13.45, "adiabatic electron affinity": 0.76}}], "thresholds": [{"bond dissociation energy at 0 K": "ZrHCl2 → ZrCl2 + H", "eV": {"ωB97M-V": 3.12, "PBE0-D3(BJ)": 2.95, "r²SCAN-D4": 3.0, "B2GP-PLYP-D3(BJ)": 3.02, "CCSD(T)": 3.11}, "agreement": "They agree on its sign, and span 0.17 eV (5% of ωB97M-V's).", "of_which_eV": {"zero-point": -0.14, "spin–orbit": -0.01}}, {"dissociative ionisation": "e⁻ + ZrHCl2 → ZrCl2⁺ + H + 2 e⁻", "eV": {"ωB97M-V": 10.32, "PBE0-D3(BJ)": 10.18, "r²SCAN-D4": 10.2, "B2GP-PLYP-D3(BJ)": 10.25, "CCSD(T)": 10.37}, "agreement": "They agree on its sign, and span 0.19 eV (2% of ωB97M-V's).", "of_which_eV": {"zero-point": -0.13, "spin–orbit": 0.0}, "dissociation_energy_of_ZrHCl2⁺_into_these_in_ωB97M-V_eV": 2.66}, {"dissociative ionisation": "e⁻ + ZrHCl2 → ZrCl2 + H⁺ + 2 e⁻", "eV": {"ωB97M-V": 16.57, "PBE0-D3(BJ)": 16.59, "r²SCAN-D4": 16.61, "B2GP-PLYP-D3(BJ)": 16.59, "CCSD(T)": 16.71}, "agreement": "They agree on its sign, and span 0.14 eV (1% of ωB97M-V's).", "of_which_eV": {"zero-point": -0.14, "spin–orbit": -0.01}, "dissociation_energy_of_ZrHCl2⁺_into_these_in_ωB97M-V_eV": 8.91}, {"dissociative attachment": "e⁻ + ZrHCl2 → ZrCl2⁻ + H", "eV": {"ωB97M-V": 1.56, "PBE0-D3(BJ)": 1.69, "r²SCAN-D4": 1.67, "B2GP-PLYP-D3(BJ)": 1.55, "CCSD(T)": 1.53}, "agreement": "They agree on its sign, and span 0.16 eV (10% of ωB97M-V's).", "of_which_eV": {"zero-point": -0.15, "spin–orbit": -0.03}, "dissociation_energy_of_ZrHCl2⁻_into_these_in_ωB97M-V_eV": 2.86}, {"dissociative attachment": "e⁻ + ZrHCl2 → ZrCl2 + H⁻", "eV": {"ωB97M-V": 2.36, "PBE0-D3(BJ)": 2.37, "r²SCAN-D4": 2.32, "B2GP-PLYP-D3(BJ)": 2.51, "CCSD(T)": 2.39}, "agreement": "They agree on its sign, and span 0.19 eV (8% of ωB97M-V's).", "of_which_eV": {"zero-point": -0.14, "spin–orbit": -0.01}, "dissociation_energy_of_ZrHCl2⁻_into_these_in_ωB97M-V_eV": 3.66}, {"ion pair": "e⁻ + ZrHCl2 → ZrCl2⁺ + H⁻ + e⁻", "eV": {"ωB97M-V": 9.56, "PBE0-D3(BJ)": 9.59, "r²SCAN-D4": 9.52, "B2GP-PLYP-D3(BJ)": 9.74, "CCSD(T)": 9.65}, "agreement": "They agree on its sign, and span 0.22 eV (2% of ωB97M-V's).", "of_which_eV": {"zero-point": -0.13, "spin–orbit": 0.0}}]}, {"parts": [{"species": "ZrHCl", "name": "chlorohydridozirconium", "spins": {"ZrHCl": "triplet", "ZrHCl⁺": "doublet", "ZrHCl⁻": "doublet"}, "in_ωB97M-V_eV": {"adiabatic ionisation energy": 7.01, "adiabatic electron affinity": 1.12}}, {"species": "Cl", "name": "chlorine atom", "spins": {"Cl": "doublet", "Cl⁺": "triplet", "Cl⁻": "singlet"}, "in_ωB97M-V_eV": {"adiabatic ionisation energy": 12.99, "adiabatic electron affinity": 3.59}}], "thresholds": [{"bond dissociation energy at 0 K": "ZrHCl2 → ZrHCl + Cl", "eV": {"ωB97M-V": 5.34, "PBE0-D3(BJ)": 5.26, "r²SCAN-D4": 5.32, "B2GP-PLYP-D3(BJ)": 5.38, "CCSD(T)": 5.39}, "agreement": "They agree on its sign, and span 0.13 eV (2% of ωB97M-V's).", "of_which_eV": {"zero-point": -0.05, "spin–orbit": -0.05}}, {"dissociative ionisation": "e⁻ + ZrHCl2 → ZrHCl⁺ + Cl + 2 e⁻", "eV": {"ωB97M-V": 12.36, "PBE0-D3(BJ)": 12.34, "r²SCAN-D4": 12.42, "B2GP-PLYP-D3(BJ)": 12.4, "CCSD(T)": 12.41}, "agreement": "They agree on its sign, and span 0.08 eV (1% of ωB97M-V's).", "of_which_eV": {"zero-point": -0.03, "spin–orbit": -0.04}, "dissociation_energy_of_ZrHCl2⁺_into_these_in_ωB97M-V_eV": 4.69}, {"dissociative ionisation": "e⁻ + ZrHCl2 → ZrHCl + Cl⁺ + 2 e⁻", "eV": {"ωB97M-V": 18.33, "PBE0-D3(BJ)": 18.24, "r²SCAN-D4": 18.35, "B2GP-PLYP-D3(BJ)": 18.27, "CCSD(T)": 18.29}, "agreement": "They agree on its sign, and span 0.11 eV (1% of ωB97M-V's).", "of_which_eV": {"zero-point": -0.05, "spin–orbit": -0.02}, "dissociation_energy_of_ZrHCl2⁺_into_these_in_ωB97M-V_eV": 10.67}, {"dissociative attachment": "e⁻ + ZrHCl2 → ZrHCl⁻ + Cl", "eV": {"ωB97M-V": 4.23, "PBE0-D3(BJ)": 4.34, "r²SCAN-D4": 4.37, "B2GP-PLYP-D3(BJ)": 4.33, "CCSD(T)": 4.17}, "agreement": "They agree on its sign, and span 0.20 eV (5% of ωB97M-V's).", "of_which_eV": {"zero-point": -0.08, "spin–orbit": -0.07}, "dissociation_energy_of_ZrHCl2⁻_into_these_in_ωB97M-V_eV": 5.53}, {"dissociative attachment": "e⁻ + ZrHCl2 → ZrHCl + Cl⁻", "eV": {"ωB97M-V": 1.76, "PBE0-D3(BJ)": 1.74, "r²SCAN-D4": 1.75, "B2GP-PLYP-D3(BJ)": 1.87, "CCSD(T)": 1.87}, "agreement": "They agree on its sign, and span 0.13 eV (7% of ωB97M-V's).", "of_which_eV": {"zero-point": -0.05, "spin–orbit": -0.01}, "dissociation_energy_of_ZrHCl2⁻_into_these_in_ωB97M-V_eV": 3.06}, {"ion pair": "e⁻ + ZrHCl2 → ZrHCl⁺ + Cl⁻ + e⁻", "eV": {"ωB97M-V": 8.77, "PBE0-D3(BJ)": 8.82, "r²SCAN-D4": 8.85, "B2GP-PLYP-D3(BJ)": 8.89, "CCSD(T)": 8.89}, "agreement": "They agree on its sign, and span 0.12 eV (1% of ωB97M-V's).", "of_which_eV": {"zero-point": -0.03, "spin–orbit": 0.0}}]}], "notes": ["In ωB97M-V the lowest dissociative ionisation here is e⁻ + ZrHCl2 → ZrCl2⁺ + H + 2 e⁻, at 10.32 eV. It's the lowest in the other methods too.", "In ωB97M-V the lowest dissociative attachment here is e⁻ + ZrHCl2 → ZrCl2⁻ + H, at 1.56 eV. It's the lowest in the other methods too."]}, "structures": [{"species": "ZrHCl2", "spin": "doublet", "⟨S²⟩_in_ωB97M-V": 0.75, "in_ωB97X-D3(BJ)": {"parts": [{"part": "Zr", "count": 1, "Hirshfeld_charge_e": 0.59, "Hirshfeld_spin": 0.97}, {"part": "H", "count": 1, "distances_Å": {"Zr–H": 1.863}, "Hirshfeld_charge_e": -0.18, "Hirshfeld_spin": 0.0}, {"part": "Cl", "count": 2, "distances_Å": {"Zr–Cl": 2.335}, "Hirshfeld_charge_e": -0.2, "Hirshfeld_spin": 0.01}], "angles_degrees": {"Cl–Zr–Cl": [126], "Cl–Zr–H": [117]}, "zero_point_energy_eV": 0.195, "harmonic_wavenumbers_cm⁻¹": "89 98 387 390 540 1644", "atoms_Å": "Zr 0.000 0.000 0.000; H -0.400 0.776 -1.645; Cl -1.696 -0.020 1.604; Cl 2.154 -0.858 0.273"}}, {"species": "ZrHCl2⁺", "spin": "singlet", "spins_relaxed": ["singlet", "triplet"], "starts_relaxed": {"by the learned potential": 24, "by DFT": 9}, "in_ωB97X-D3(BJ)": {"parts": [{"part": "Zr", "count": 1, "Hirshfeld_charge_e": 1.1}, {"part": "H", "count": 1, "distances_Å": {"Zr–H": 1.784}, "Hirshfeld_charge_e": -0.09}, {"part": "Cl", "count": 2, "distances_Å": {"Zr–Cl": 2.237}, "Hirshfeld_charge_e": 0.0}], "angles_degrees": {"Cl–Zr–Cl": [109], "Cl–Zr–H": [101]}, "zero_point_energy_eV": 0.236, "harmonic_wavenumbers_cm⁻¹": "111 337 455 484 553 1864", "atoms_Å": "Zr 0.000 0.000 0.000; H 0.148 1.667 -0.619; Cl -1.272 0.319 1.812; Cl 2.105 -0.421 0.630"}}, {"species": "ZrHCl2⁻", "spin": "triplet", "⟨S²⟩_in_ωB97M-V": 2.0, "spins_relaxed": ["singlet", "triplet"], "electronic_energies_of_other_low_spins_over_this_one_eV": {"singlet": {"ωB97M-V": 0.08, "PBE0-D3(BJ)": 0.13, "r²SCAN-D4": 0.06, "B2GP-PLYP-D3(BJ)": 0.06, "note": "This is a mixture of spins (⟨S²⟩ is 0.59 in ωB97M-V), so the pure singlet's gap may differ much."}}, "starts_relaxed": {"by the learned potential": 40, "by DFT": 16}, "in_ωB97X-D3(BJ)": {"parts": [{"part": "Zr", "count": 1, "Hirshfeld_charge_e": 0.01, "Hirshfeld_spin": 1.87}, {"part": "H", "count": 1, "distances_Å": {"Zr–H": 1.928}, "Hirshfeld_charge_e": -0.27, "Hirshfeld_spin": 0.04}, {"part": "Cl", "count": 2, "distances_Å": {"Zr–Cl": 2.448}, "Hirshfeld_charge_e": -0.37, "Hirshfeld_spin": 0.04}], "angles_degrees": {"Cl–Zr–Cl": [137], "Cl–Zr–H": [111]}, "zero_point_energy_eV": 0.153, "harmonic_wavenumbers_cm⁻¹": "68 116 298 304 332 1348", "atoms_Å": "Zr 0.000 0.000 0.000; H -0.530 0.776 -1.683; Cl -1.826 0.058 1.629; Cl 2.320 -0.781 -0.071"}}], "notes_on_the_results": {"doubts": ["The singlet of ZrHCl2⁻ lies too close to its triplet to be sure of its spin.", "In ωB97M-V, ZrHCl2⁻ at the neutral's structure is a mixture of spins (⟨S²⟩ is 0.41, against 0.00 for a pure singlet), and no energy is corrected for that."]}, "run_times": ["ωB97X-D3(BJ) relaxations of a neutral species, with its vibrations, and its single points in four functionals and with spin–orbit coupling, and its ions at that structure, its Hartree–Fock orbitals and its dipole in small fields, in PySCF, 5 runs (1 to 4 atoms): 6 to 455 s each on 4 vCPUs (AMD EPYC).", "CCSD(T) in a quadruple-zeta basis, in PySCF, 9 runs (3 to 4 atoms): 57 to 997 s each on 8 vCPUs (AMD EPYC).", "search over the ions' shapes, conformers and spins, with the learned potential OrbMol-v2, 3 runs (3 to 4 atoms): 17 to 23 s each on 4 vCPUs (AMD EPYC, Intel Xeon).", "ωB97X-D3(BJ) relaxations of a cation, with its vibrations, and its single points in four functionals and with spin–orbit coupling, in PySCF, 5 runs (1 to 4 atoms): 4 to 237 s each on 4 vCPUs (AMD EPYC, Intel Xeon).", "ωB97X-D3(BJ) relaxations of an anion, with its vibrations, and its single points in four functionals and with spin–orbit coupling, in PySCF, 5 runs (1 to 4 atoms): 4 to 561 s each on 4 vCPUs (AMD EPYC, Intel Xeon).", "CCSD(T) in a quadruple-zeta basis, in PySCF, 9 runs (1 to 3 atoms): 4 to 238 s each on 4 vCPUs (AMD EPYC).", "search over shapes, conformers and spins, with the learned potential OrbMol-v2 (3 atoms): 9 s on 4 vCPUs (AMD EPYC).", "a repeat of two charges' ωB97M-V single points, for the orbital between them, in PySCF (4 atoms): 80 s on 4 vCPUs (Intel Xeon)."]}